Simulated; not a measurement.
{"formula": "AgAu3InGa", "space_group": "P2_1/m", "property": "Mössbauer parameters", "of": {"nucleus": "197Au"}, "method": {"name": "r²SCAN", "program": "dft", "known_error": "Those of linear gold(I) were 11 to 38% too small, and those of square-planar gold(III) up to 1.9 mm/s off, most of all where the measured one is near zero."}, "notes": ["Spin–orbit coupling is left out, which can move the gradients at and beside Au and In. In our tests it moved some heavy elements' by next to nothing, and Bi's in Bi₂Se₃ by over half."], "structure": {"cell": {"a": 7.26, "b": 3.779, "c": 8.574, "beta": 111.47}, "sites": [["Ag", "2e", 0.1174, 0.25, 0.1187], ["Au", "2e", 0.126, 0.25, 0.4517], ["Au", "2e", 0.5806, 0.25, 0.315], ["Au", "2e", 0.6249, 0.25, 0.9558], ["In", "2e", 0.1584, 0.25, 0.7898], ["Ga", "2e", 0.6625, 0.25, 0.6394]], "relaxed_in": "r²SCAN", "starting_structure": "a calculated one from the Alexandria database"}, "values": {"sites": {"Au1": {"isomer_shift_mm_per_s": null, "quadrupole_splitting_mm_per_s": -1.2, "Vzz_1e21_V_per_m2": -11.3, "asymmetry": 0.04, "Vzz_axis": "along c (along its bonds to Ag and In)"}, "Au2": {"isomer_shift_mm_per_s": null, "quadrupole_splitting_mm_per_s": -1.25, "Vzz_1e21_V_per_m2": -11.4, "asymmetry": 0.44, "Vzz_axis": "at 15° to its shortest bond (to Ga)"}, "Au3": {"isomer_shift_mm_per_s": null, "quadrupole_splitting_mm_per_s": -0.55, "Vzz_1e21_V_per_m2": -5.03, "asymmetry": 0.43, "Vzz_axis": "at 17° to its shortest bond (to Ga)"}}}, "ground_state": {"method": "r²SCAN", "program": "dft", "energy_above_hull_meV_per_atom": 74, "magnetic_order": "none"}, "notes_on_the_results": {"notes": ["The parameters are for atoms at rest. Velocities are for the γ ray of 77.3 keV. The splitting has the sign of eQVzz, for the ground level's tabulated quadrupole moment Q of +547 mb (Stone, IAEA, INDC(NDS)-0833, 2021). A site's number counts its element's sites in the structure's order.", "At Au1 the isomer shift comes out as +2.18 mm/s.", "At Au2 the isomer shift comes out as +2.17 mm/s.", "At Au3 the isomer shift comes out as +0.89 mm/s.", "By Löwdin's projections in the DFT code, Au1's d orbitals hold 9.67 electrons, and dxy + dx²−y² − (dxz + dyz)/2 − dz² is +0.02, with z along the axis of Vzz; Au2's d orbitals hold 9.67 electrons, and dxy + dx²−y² − (dxz + dyz)/2 − dz² is −0.01, with z along the axis of Vzz; Au3's d orbitals hold 9.71 electrons, and dxy + dx²−y² − (dxz + dyz)/2 − dz² is 0.00, with z along the axis of Vzz. These counts move charge from anions to cations, so they compare only between sites with like neighbours, and to about 0.03 electron. A positive imbalance makes Vzz more positive, but uneven p orbitals, which aren't counted, often outweigh it.", "The isomer shift is against a source in Pt, from the density at the nucleus by a straight line that is fitted to the measured shifts of 12 sites. It misses those by nearly a fifth of their range, so the shift isn't given as a value."]}, "run_times": {"this_property": ["r²SCAN single point with electric field gradients (12 atoms, 840 k-points): 72 s on 16 vCPUs (Intel Xeon).", "r²SCAN single point with electric field gradients on a coarser k-mesh as a check (12 atoms, 420 k-points): 26 s on 4 vCPUs (AMD EPYC).", "r²SCAN single point (12 atoms, 420 k-points): 44 s on 16 vCPUs (Intel Xeon).", "Together these used 33 vCPU-minutes."]}}